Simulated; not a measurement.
{"formula": "CaSiO3", "space_group": "P-1", "property": "point defect", "of": {"defect": "interstitial H"}, "method": {"name": "DD-RSH-CAM supercell at one k-point, with the atoms held where r²SCAN left them after a search in PBEsol, and corrected for its size", "program": "VASP 6.6.1, with our DFT code for the band gap and the permittivities, and pydefect 0.10.1 for the correction", "known_error": "Hydrogen's levels were 0.13 eV from measured ones on average in eight semiconductors, though in wide gaps it came out deep where a shallow state is also seen."}, "notes": ["Charges from +1 to −1 were calculated, in a supercell of 60 atoms whose images lie 9.5 Å apart. There, at one mean-value k-point, away from Γ, VASP relaxed eleven defect structures with PBEsol, and then, with r²SCAN, the best at each charge that the defect held. A relaxation stops, often at its first step in the second functional, once it is predicted to gain under 4 meV more in the first or 8 meV in the second, and that gain is counted. One that runs out of steps may have up to 50 meV left. The size correction (after Kumagai and Oba) uses a static permittivity of 6.8 to 7.3 by axis.", "Only its likeliest places were calculated, so a lower one may have been missed. Only the nearest neighbours are listed, so longer bonds may be left out.", "In our tests on nine oxides of Zn, Cd or main-group metals, DD-RSH-CAM's gap was always wider than the measured one, by 0.7 eV on average. So this gap may be too wide, and levels may lie nearer one edge or both than is given.", "The remaining notes are on the crystal's structure and ground state.", "The gap in r²SCAN is typically 20 to 30% too narrow, by our tests."], "values": {"host_band_gap_eV": 9.05, "stable_charges": [1, -1], "transition_levels": [{"charges": "+1/-1", "above_valence_band_eV": 6.35, "below_conduction_band_eV": 2.7}]}, "structure": {"cell": {"a": 7.075, "b": 7.32, "c": 7.925, "alpha": 103.42, "beta": 95.33, "gamma": 90.05}, "sites": [["Ca", "2i", 0.0289, 0.2509, 0.0054], ["Ca", "2i", 0.2602, 0.9235, 0.6996], ["Ca", "2i", 0.2633, 0.4293, 0.7039], ["Si", "2i", 0.2302, 0.5462, 0.3152], ["Si", "2i", 0.2308, 0.1119, 0.3149], ["Si", "2i", 0.4434, 0.7763, 0.103], ["O", "2i", 0.0346, 0.5634, 0.1983], ["O", "2i", 0.0357, 0.036, 0.1963], ["O", "2i", 0.2348, 0.1266, 0.5183], ["O", "2i", 0.2358, 0.6328, 0.5199], ["O", "2i", 0.2724, 0.3208, 0.2801], ["O", "2i", 0.2998, 0.731, 0.9288], ["O", "2i", 0.3298, 0.2267, 0.9021], ["O", "2i", 0.4063, 0.6293, 0.2296], ["O", "2i", 0.4075, 0.9877, 0.2273]], "relaxed_in": "r²SCAN", "starting_structure": "a measured one from the Crystallography Open Database"}, "ground_state": {"method": "r²SCAN", "program": "our DFT code", "energy_above_hull_meV_per_atom": 0, "magnetic_order": "none"}, "notes_on_the_results": {"notes": ["VASP then ran DD-RSH-CAM on three of the defect's structures and on the perfect cell, with the atoms held. Those are the states that were stable in r²SCAN or might become so, and the hybrid hasn't tested any other charge. The valence-band top is the perfect cell's highest level, moved by r²SCAN's step from its k-point to the true top, and the gap of 9.1 eV is DD-RSH-CAM's by our DFT code. DD-RSH-CAM's share of exact exchange falls from 100% at short range to 37% at long range, which is the inverse of the crystal's electronic permittivity, and is half way between at 0.3 Å.", "As the Fermi level rises through the gap, the defect's charge goes from +1 to −1. (+1/−1) lies 6.35 eV above the valence-band top and 2.70 eV below the conduction-band bottom. It takes more than one electron at once (negative U), and there the charge 0 lies 1.13 eV higher.", "Counting from the valence-band top, the study from r²SCAN's energies, in HSE06's gap of 6.7 eV, has (+1/−1) at 4.46 eV. That puts (+1/−1) 2.20 eV below HSE06's conduction-band bottom.", "At a charge of +1, it has 1 O at 1.03 Å. At a charge of −1, it has 1 Si at 1.62 Å."]}, "run_times": {"this_property": ["Our DFT code, r²SCAN DFPT permittivity and Born charges with their ground state (30 atoms, 24 k-points, further k-points of its own for the field's response): 25 s on 16 vCPUs (AMD EPYC).", "Our DFT code, RPA@r²SCAN dielectric matrix at one q-point with its ground state (30 atoms, 2 k-points, 1,658 empty bands, 150 eV screening cutoff): 55 s on 16 vCPUs (AMD EPYC).", "Our DFT code, DD-RSH-CAM single point (30 atoms, 18 k-points): 3.3 min on 16 vCPUs (AMD EPYC).", "Our DFT code, DD-RSH-CAM's screened stand-in single point with band energies (30 atoms, 18 k-points, bands at 1 k-point): 3.1 min on 16 vCPUs (AMD EPYC).", "Our DFT code, r²SCAN single point (30 atoms, 24 k-points): 17 s on 4 vCPUs (AMD EPYC).", "Our DFT code, HSE06 single point with band energies (30 atoms, 18 k-points, bands at 1 k-point): 2.3 min on 16 vCPUs (AMD EPYC).", "Our DFT code, r²SCAN single point with band energies (30 atoms, 48 k-points, bands at 4 k-points): 10 s on 16 vCPUs (AMD EPYC).", "Our DFT code, r²SCAN DFPT Γ-point phonons, permittivity and Born charges with their ground state (30 atoms, 24 k-points, further k-points of its own for the field's response): 79 s on 16 vCPUs (Intel Xeon).", "pydefect, finite-size charge corrections, 13 runs: 2 to 3 s each on 4 vCPUs, summing to 27 s.", "Its runs, timed or not, include those on the perfect crystal, and the semilocal search for the defect's structures."]}}